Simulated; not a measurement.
{"material": "amorphous Hf₅₈Ti₂₁Si₁₁Y₁₀ oxide", "nominal_atomic_percent": {"Hf": 19.66, "O": 66.1, "Si": 3.73, "Ti": 7.12, "Y": 3.39}, "how_its_cells_were_made": "The learned potential PET-MAD-S 1.6 cooled 6 melts of about 101 atoms (starting temperature 4000 to 4500 K) at 87 to 98 K/ps, with its pressure corrected to DFT's, to 45% of their starting temperature, and then to 300 K in a few ps. VASP, in r²SCAN+rVV10 without spin, then relaxed each glass's atoms and volume at 0 K. Springs kept the hot anions from pairing. So fast a quench leaves more disorder than a real glass has, and the composition may really crystallise or unmix.", "cell": "Number 3 of 6. One cell's values scatter about the glass's.", "atoms_in_the_cell": {"Hf": 20, "O": 67, "Si": 4, "Ti": 8, "Y": 2}, "structure": {"method": "A learned potential's quench, last relaxed in r²SCAN+rVV10 by our DFT code.", "cubic_cell_side_angstrom": 10.659, "positions_angstrom": {"Hf": [[2.69, 1.96, 9.02], [6.46, 6.02, 8.59], [7.73, 0.51, 6.16], [7.47, 3.65, 0.85], [3.73, 4.98, 3.74], [10.56, 4.12, 1.95], [5.33, 8.27, 5.74], [1.63, 6.85, 6.92], [9.81, 2.38, 9.71], [9.65, 3.98, 6.29], [7.67, 6.84, 0.75], [6.3, 1.28, 9.37], [2.94, 10.29, 0.84], [3.52, 9.06, 8.38], [8.21, 9.46, 9.68], [1.97, 7.38, 1.99], [0.5, 10.17, 8.38], [4.1, 0.82, 6.41], [8.6, 7.64, 6.53], [8.63, 1.69, 3.47]], "O": [[2.33, 3.75, 4.51], [2.21, 10.58, 9.65], [4.72, 6.67, 4.44], [3.34, 8.95, 2.5], [5.83, 5.76, 0.05], [4.47, 10.04, 4.94], [8.6, 6.86, 4.52], [3.0, 1.35, 4.6], [8.42, 0.53, 1.93], [2.75, 6.76, 0.02], [0.71, 1.68, 8.68], [7.5, 9.2, 5.98], [10.4, 10.66, 6.53], [5.09, 9.73, 7.32], [0.89, 5.9, 8.66], [4.58, 0.66, 2.16], [7.58, 3.36, 2.95], [8.56, 6.05, 7.8], [1.78, 0.51, 2.45], [1.36, 8.98, 0.89], [10.56, 2.48, 3.48], [9.89, 10.42, 4.0], [9.32, 2.76, 1.08], [9.61, 6.91, 10.41], [5.78, 2.47, 0.56], [7.2, 7.73, 9.58], [6.04, 4.22, 7.79], [3.18, 2.65, 7.0], [10.02, 4.92, 3.81], [1.7, 3.2, 1.92], [9.44, 3.64, 8.18], [1.67, 9.64, 4.75], [1.11, 5.64, 1.39], [5.83, 7.95, 1.41], [6.1, 8.47, 3.76], [3.42, 7.84, 6.61], [1.87, 6.39, 3.97], [10.6, 5.89, 6.13], [6.07, 1.72, 6.47], [2.73, 3.91, 9.62], [3.3, 1.72, 0.37], [9.9, 0.03, 10.06], [4.95, 4.08, 5.06], [4.03, 6.44, 2.16], [10.54, 8.23, 5.62], [6.61, 6.04, 2.73], [9.4, 8.8, 8.12], [7.8, 2.5, 9.82], [4.66, 7.1, 8.85], [6.58, 10.45, 10.55], [2.53, 10.65, 7.29], [2.64, 5.18, 6.61], [0.06, 7.82, 2.84], [8.36, 8.75, 1.07], [7.7, 0.34, 8.25], [7.74, 4.53, 5.42], [0.74, 3.18, 6.32], [7.93, 5.06, 10.04], [8.7, 5.29, 1.76], [8.79, 2.16, 5.63], [7.13, 0.6, 4.22], [4.25, 3.44, 2.45], [4.49, 1.23, 8.59], [1.52, 8.42, 8.26], [0.04, 4.19, 10.36], [4.14, 9.06, 10.39], [6.54, 7.03, 6.79]], "Si": [[0.13, 9.83, 5.2], [4.44, 2.18, 1.47], [2.24, 3.69, 6.16], [5.41, 7.21, 2.94]], "Ti": [[4.57, 7.16, 0.05], [1.68, 2.19, 3.36], [0.01, 6.67, 4.26], [9.66, 5.6, 9.26], [6.24, 3.6, 6.13], [1.74, 5.24, 10.19], [3.06, 10.29, 3.82], [8.04, 5.3, 3.68]], "Y": [[6.57, 10.06, 2.23], [10.18, 9.79, 1.82]]}}, "density": {"method": "The volume that VASP's r²SCAN+rVV10 gave after the learned potential's quench.", "known_error": "It was 4% from the measured density (root mean square) in 45 oxide glasses and dense films.", "g_per_cm3": 7.29}, "thermal_conductivity": {"method": "Calculated by the harmonic theory of Allen and Feldman, in r²SCAN+rVV10 without spin, by our plane-wave PAW DFT code. That relaxed the cell's atoms again at its volume, to 0.003 eV/Å, and found its force constants by perturbation theory, at 500 eV and Γ. They were interpolated to 4×4×4 wavevectors, with the long-ranged forces of the Born charges. A mode's diffusivity sums its couplings to the others by the heat flux, and we gave that sum's delta function a Gaussian's standard deviation of 1.2 meV, which is four spacings of the lower half of the modes. The modes have Bose–Einstein statistics, and the structure is frozen at every temperature. Anharmonicity, the long free paths of sound waves, any electrons' heat and a film's interfaces are left out.", "known_error": "It usually reads low, and it failed its check on films. For about 55 bulk oxide glasses at room temperature, it gave a median 0.8 of the measured value, and 0.65 to 1.1 for eight in ten. About a quarter of those were measured as diffusivities, which we multiplied by our own heat capacities. For 19 oxide and nitride films the median was 0.8 too, but that range was 0.5 to 1.6, and it predicted the changes between one laboratory's films no better than assuming none. In–Zn and In–Ga–Zn oxides read 0.45 to 0.75, and no oxide of Hf or Zr could be checked. Other temperatures are nearly unchecked, and the cold values can be much lower still, as Si₃N₄'s was at 100 K.", "at_300_k_w_per_m_k": 0.803, "along_x_y_and_z_at_300_k_w_per_m_k": [0.761, 0.847, 0.802], "by_temperature_w_per_m_k": {"100 K": 0.378, "150 K": 0.531, "200 K": 0.651, "250 K": 0.739, "300 K": 0.803, "400 K": 0.886, "500 K": 0.933, "600 K": 0.961}}, "dielectric_response": {"method": "Perturbation theory in r²SCAN+rVV10 by our DFT code, on a shifted 2×2×2 mesh, with the ions' part from the harmonic modes at Γ. One soft mode can dominate that part in a cell.", "known_error": "These weren't themselves checked against measurements. In 356 oxide cells both constants were a median 2% above those of a method in VASP, whose static constant erred by about 25% against measured oxides. That one was 1.6 to 1.8 times too high for five of nine films with much La or Zr, and only 0.4 to 0.6 of the four highest measured constants, those of Nb₂O₅, SrTa₂O₆, LaLuO₃ and a bismuth borate.", "electronic_dielectric_constant": 4.35, "static_dielectric_constant": 19.0, "mean_born_charges_e": {"Hf": 5.02, "O": -2.39, "Si": 3.71, "Ti": 4.62, "Y": 4.03}}, "run_times": ["r²SCAN+rVV10 relaxation, perturbation theory with a field and Allen–Feldman sums in our DFT code (101 atoms): 679 s on 16 vCPUs (AMD EPYC)."]}